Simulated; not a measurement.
{"material": "amorphous La₃₇Sc₂₄Ti₂₃Zr₁₆ oxide", "nominal_atomic_percent": {"La": 13.73, "O": 62.89, "Sc": 8.91, "Ti": 8.53, "Zr": 5.94}, "how_its_cells_were_made": "The learned potential PET-MAD-S 1.6 cooled 6 melts of about 99 atoms (starting temperature 3500 to 4300 K) at 77 to 95 K/ps, with its pressure corrected to DFT's, to 45% of their starting temperature, and then to 300 K in a few ps. VASP, in r²SCAN+rVV10 without spin, then relaxed each glass's atoms and volume at 0 K. Springs kept the hot anions from pairing. So fast a quench leaves more disorder than a real glass has, and the composition may really crystallise or unmix.", "cell": "Number 3 of 6. One cell's values scatter about the glass's.", "atoms_in_the_cell": {"La": 13, "O": 61, "Sc": 9, "Ti": 8, "Zr": 6}, "structure": {"method": "A learned potential's quench, last relaxed in r²SCAN+rVV10 by our DFT code.", "cubic_cell_side_angstrom": 10.932, "positions_angstrom": {"La": [[7.09, 0.16, 1.67], [0.17, 4.43, 5.89], [4.64, 6.28, 0.87], [1.62, 8.09, 5.22], [3.35, 2.33, 7.86], [10.5, 10.14, 2.69], [7.1, 0.81, 7.76], [7.33, 3.38, 10.28], [7.57, 4.27, 3.21], [2.02, 1.4, 4.27], [3.35, 6.72, 8.25], [1.42, 7.96, 0.27], [7.05, 8.25, 8.98]], "O": [[3.3, 8.89, 7.0], [4.37, 8.35, 4.52], [4.32, 8.28, 10.05], [10.69, 0.81, 4.77], [4.65, 6.07, 6.36], [1.96, 9.75, 3.54], [8.6, 8.1, 7.23], [0.61, 4.34, 0.84], [5.9, 4.25, 1.06], [0.73, 3.54, 3.35], [8.87, 0.12, 6.44], [3.09, 7.66, 1.94], [10.38, 2.53, 7.27], [10.25, 6.22, 7.18], [3.22, 10.92, 9.42], [0.79, 6.2, 4.22], [7.27, 2.03, 5.45], [1.45, 8.15, 8.91], [6.75, 5.03, 5.49], [2.24, 3.3, 5.87], [4.34, 4.51, 8.42], [9.31, 0.67, 1.09], [6.95, 7.05, 0.08], [6.57, 3.09, 8.09], [4.59, 0.02, 4.11], [6.16, 10.31, 9.76], [0.22, 6.62, 1.78], [9.59, 4.27, 9.63], [10.14, 8.55, 4.44], [9.17, 9.62, 9.42], [0.43, 0.41, 8.89], [0.31, 9.33, 6.94], [6.49, 9.55, 6.71], [3.21, 4.42, 1.41], [8.16, 10.67, 3.9], [0.49, 10.1, 0.32], [3.11, 2.45, 10.82], [3.56, 10.59, 1.07], [2.09, 5.88, 6.49], [8.92, 3.8, 1.18], [3.85, 2.56, 3.39], [1.4, 3.57, 9.0], [6.96, 5.94, 7.98], [7.49, 7.53, 4.84], [0.2, 2.0, 10.78], [8.61, 6.22, 2.04], [1.08, 1.14, 2.09], [9.13, 2.37, 3.36], [6.27, 2.14, 2.87], [9.23, 5.28, 4.69], [3.46, 5.47, 3.95], [10.16, 7.06, 10.12], [2.54, 5.86, 10.35], [1.99, 0.58, 6.65], [8.54, 8.93, 1.8], [8.89, 1.57, 9.43], [6.09, 6.44, 2.75], [4.92, 0.89, 6.62], [4.75, 3.45, 5.96], [5.89, 1.68, 0.25], [5.77, 9.02, 1.76]], "Sc": [[10.84, 0.52, 6.84], [8.3, 9.21, 5.54], [9.91, 6.79, 3.55], [1.99, 9.98, 8.05], [1.86, 0.76, 0.19], [4.71, 9.88, 5.95], [8.26, 6.22, 6.3], [5.62, 6.73, 4.66], [1.7, 5.18, 2.72]], "Ti": [[3.38, 4.83, 5.59], [2.11, 4.1, 10.69], [4.49, 10.04, 10.42], [5.88, 4.59, 7.23], [9.97, 0.11, 10.2], [8.77, 1.2, 4.75], [10.53, 2.82, 9.1], [7.27, 7.67, 1.75]], "Zr": [[4.63, 2.77, 1.48], [10.54, 2.59, 1.83], [3.87, 9.34, 2.81], [5.33, 1.88, 4.73], [10.4, 7.89, 8.24], [9.85, 5.59, 0.49]]}}, "density": {"method": "The volume that VASP's r²SCAN+rVV10 gave after the learned potential's quench.", "known_error": "It was 4% from the measured density (root mean square) in 45 oxide glasses and dense films.", "g_per_cm3": 5.23}, "thermal_conductivity": {"method": "Calculated by the harmonic theory of Allen and Feldman, in r²SCAN+rVV10 without spin, by our plane-wave PAW DFT code. That relaxed the cell's atoms again at its volume, to 0.003 eV/Å, and found its force constants by perturbation theory, at 500 eV and Γ. They were interpolated to 4×4×4 wavevectors, with the long-ranged forces of the Born charges. A mode's diffusivity sums its couplings to the others by the heat flux, and we gave that sum's delta function a Gaussian's standard deviation of 1.1 meV, which is four spacings of the lower half of the modes. The modes have Bose–Einstein statistics, and the structure is frozen at every temperature. Anharmonicity, the long free paths of sound waves, any electrons' heat and a film's interfaces are left out.", "known_error": "It usually reads low, and it failed its check on films. For about 55 bulk oxide glasses at room temperature, it gave a median 0.8 of the measured value, and 0.65 to 1.1 for eight in ten. About a quarter of those were measured as diffusivities, which we multiplied by our own heat capacities. For 19 oxide and nitride films the median was 0.8 too, but that range was 0.5 to 1.6, and it predicted the changes between one laboratory's films no better than assuming none. In–Zn and In–Ga–Zn oxides read 0.45 to 0.75, and no oxide of Hf or Zr could be checked. Other temperatures are nearly unchecked, and the cold values can be much lower still, as Si₃N₄'s was at 100 K.", "at_300_k_w_per_m_k": 0.853, "along_x_y_and_z_at_300_k_w_per_m_k": [0.91, 0.855, 0.793], "by_temperature_w_per_m_k": {"100 K": 0.407, "150 K": 0.579, "200 K": 0.704, "250 K": 0.792, "300 K": 0.853, "400 K": 0.927, "500 K": 0.967, "600 K": 0.991}}, "dielectric_response": {"method": "Perturbation theory in r²SCAN+rVV10 by our DFT code, on a shifted 2×2×2 mesh, with the ions' part from the harmonic modes at Γ. One soft mode can dominate that part in a cell.", "known_error": "These weren't themselves checked against measurements. In 356 oxide cells both constants were a median 2% above those of a method in VASP, whose static constant erred by about 25% against measured oxides. That one was 1.6 to 1.8 times too high for five of nine films with much La or Zr, and only 0.4 to 0.6 of the four highest measured constants, those of Nb₂O₅, SrTa₂O₆, LaLuO₃ and a bismuth borate.", "electronic_dielectric_constant": 4.53, "static_dielectric_constant": 23.3, "mean_born_charges_e": {"La": 4.3, "O": -2.56, "Sc": 3.73, "Ti": 4.53, "Zr": 5.09}}, "run_times": ["r²SCAN+rVV10 relaxation, perturbation theory with a field and Allen–Feldman sums in our DFT code (97 atoms): 556 s on 16 vCPUs (AMD EPYC)."]}